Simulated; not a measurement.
{"fragment": "SiH2F2", "formula": "SiH2F2", "face": "Ti₅Si₃(0001)", "about": "Part of a network of reactions for the thermal atomic layer deposition of Ti5Si3 on itself. The slab was cut from the crystal at rev-vdW-DF2's lattice (a = 7.444, c = 5.105 Å), and is 7.7 Å thick, with its lowest 53% of atoms held and Si and Ti outermost. In rev-vdW-DF2 it had the lowest surface energy of 13 endings of 3 low-index faces that aren't polar, each in its smallest cell, at chemical potentials midway between those of the film's equilibria with its two neighbouring solids. It's a magnet in rev-vdW-DF2, with up to 0.3 μB on an atom, and the learned potentials that proposed its structures take no spin. In rev-vdW-DF2's tests of this slab with Cl, CO and an adatom, a finer k-mesh than the energies' moved an energy of adsorption by up to 0.005 eV (0.2%), and more held layers by 0.08 eV (3.8%), where the percentages are of those energies' mean size. The moments lie in the slab's held underside, and the calculated crystal has none. They vary by a few μB a cell with the method and the k-mesh, at little cost in energy. r²SCAN+rVV10 would make the clean slab a stronger magnet, and 10 meV an atom lower than without spin, but that state isn't used.", "method": "Plane-wave PAW DFT. rev-vdW-DF2 made the structures and vibrations, from starts that learned potentials proposed, and r²SCAN+rVV10, optB88-vdW and RPBE are single points on those structures. optB88-vdW is close kin to rev-vdW-DF2, so their agreement shows little, and RPBE has no dispersion, so it binds large fragments too weakly. A star marks what is adsorbed. Each fragment is alone in its cell on a clean face, where a film that grows is crowded and rough. Energies are electronic, with no zero-point energy unless they say so. The slab is Ti54Si36, with its lowest 48 atoms held, in a cell of 1.44 nm² by 25 Å, with a dipole correction. Its k-mesh is 2×2 shifted for structures and 3×3 shifted for energies, which are extrapolated from a Gaussian smearing of 0.2 eV. Each energy had a search for lower electronic states. rev-vdW-DF2's also tested for a magnet, and the other methods have spin only where it found one. Free molecules and solids were relaxed in rev-vdW-DF2 too, in cells and meshes of their own, and each method has one cutoff for them and the slab. Atoms count as bonded within 1.22 times the sum of their covalent radii plus 0.1 Å, and hollows of different stacking aren't told apart. Wavenumbers are with the slab held still, so by the reduced mass the stretch of a bond to one of its atoms is too low, by up to about half where that atom is much the lighter.", "search": "The learned potential PET-MAD relaxed 112 starts, which were made by bringing the free molecule down onto the face, and as that could put its centre on the slab, 48 more that were docked. It then tried 64 changes to the lowest. Another learned potential relaxed 144 more starts. DFT relaxed 2 of the proposed structures.", "known_errors": ["Against 9 binding energies of H, O and small molecules on Ru, Rh and Ir, derived from measurements, the mean absolute error was 0.33 eV (29% of the mean size) in rev-vdW-DF2, 0.49 (43%) in r²SCAN+rVV10, 0.33 (29%) in optB88-vdW and 0.29 (25%) in RPBE. In rev-vdW-DF2, all of them were too strong. RPBE's error is mostly that of NH₃ and two alkanes, which it binds too weakly or not at all. In rev-vdW-DF2, 7 differences between them of over 0.2 eV (0.61 on average) were 25% off, and 100% had the right sign. So rev-vdW-DF2 missed our pass mark (0.2 eV and 25%, with differences under 50% off and 85% right in sign). Trends between faces are barely tested. No measured case had a halogen, a precursor or a large ligand, or was on Mo or a compound.", "A random 75 early fragments were searched again, about three times as hard and from another seed. In rev-vdW-DF2 that found a state over 0.1 eV lower (3% of a mean formation energy) in 6 of them, by at most 0.8 eV. The larger ones among them had had about 50 to 65 starts on PET-MAD, where later ones have 112."], "first_starts_that_became_something_else_on_PET-MAD": {"SiHF2* + H*": 11}, "adsorption_energy_eV": {"reaction": "SiH2F2(g) → SiH2F2*", "rev-vdW-DF2": -2.35, "r²SCAN+rVV10": -2.56, "optB88-vdW": -2.26, "RPBE": -1.56, "range": "1.00 eV, 46% of their mean size (0.30 eV without RPBE)", "signs": "agree"}, "formation_energy_eV": {"reaction": "2 HF(g) + SiH4(g) → SiH2F2* + 2 H2(g)", "rev-vdW-DF2": -4.82, "r²SCAN+rVV10": -5.17, "optB88-vdW": -4.85, "RPBE": -3.77, "range": "1.40 eV, 30% of their mean size (0.35 eV without RPBE)", "signs": "agree"}, "desorption": {"about": "Whole, by detailed balance with an ideal gas, assuming that every collision sticks with no barrier, on 15 sites a nm². It may react sooner. The adsorbate's atoms vibrate harmonically on a rigid slab, with imaginary modes and those under 50 cm⁻¹ raised to that, which understates the entropy of what is loosely bound.", "°C": [200, 300, 400], "rev-vdW-DF2_zero_point_change_on_adsorbing_eV": -0.0, "free_energy_of_adsorption_at_10_Pa_eV": {"rev-vdW-DF2": [-1.04, -0.78, -0.51], "r²SCAN+rVV10": [-1.26, -0.99, -0.72], "optB88-vdW": [-0.96, -0.69, -0.42], "RPBE": [-0.25, 0.02, 0.28]}, "log10_rate_constant_per_s": {"rev-vdW-DF2": [-7.1, -2.9, 0.1], "r²SCAN+rVV10": [-9.4, -4.8, -1.5], "optB88-vdW": [-6.2, -2.1, 0.7], "RPBE": [1.3, 4.1, 6.0], "range": [10.7, 8.9, 7.5], "range_without_RPBE": [3.2, 2.7, 2.2]}}, "in_rev-vdW-DF2": {"bonded": "F to 1 Ti; Si to 3 Ti; H to 1 Ti (×2)", "bonds_to_the_slab_Å": {"F1–Ti(s)": [2.15], "Si2–Ti(s)": [2.54, 2.54, 2.84], "H3–Ti(s)": [1.85], "H4–Ti(s)": [1.85]}, "own_bonds_Å": {"F1–Si2": 1.73, "Si2–H3": 1.64, "Si2–H4": 1.64, "Si2–F5": 1.61}, "bader_charge_e": -1.04, "bader_charges_e": {"F1": -0.85, "Si2": 1.89, "H3": -0.61, "H4": -0.61, "F5": -0.85}, "work_function_eV": {"clean": 4.54, "with_it": 5.0}, "d_band_centre_of_the_bonded_atoms_when_clean_eV": 0.95, "moment_of_the_cell_μB": {"clean": 2.07, "with_it": 2.43}, "largest_move_of_a_slab_atom_Å": 0.18, "wavenumbers_cm-1": "94 130 173 208 237 323 356 539 569 583 831 1374 1397 1440 1449", "poses_and_their_eV_above_it_on_the_structures_mesh": [["F to 1 Ti; Si to 3 Ti; H to 1 Ti (×2)", 0.0], ["F to 1 Ti (×2); Si to 3 Ti; H to 1 Ti", 0.4]], "structure_Å": "F1 0.00 0.00 2.07; Si2 -1.47 -0.85 1.77; H3 -0.92 -2.39 1.66; H4 -2.53 0.40 1.66; F5 -1.92 -1.11 3.30; Ti(s) 0.44 0.25 -0.02; Ti(s) -1.19 -2.45 -0.18; Ti(s) -2.72 0.20 -0.18"}, "doubts": ["Some of these results are doubtful; see the notes after them."], "notes_on_the_results": {"doubts": ["It has no spin in r²SCAN+rVV10, which would make the slab a stronger magnet. Its energy includes rev-vdW-DF2's change with spin less the clean slab's, of -0.02 eV.", "It had the program's warning on its electronic state: unconfirmed state."]}, "run_times": ["a search for a fragment's poses with the learned potential PET-MAD (95 atoms): 1,275 s on 16 vCPUs (Intel Xeon).", "relaxations with a learned potential, and not DFT (95 atoms): 23 s on one shared H100.", "rev-vdW-DF2 relaxation of a slab, 3 runs (90 to 95 atoms): 360 to 1,831 s each on 16 vCPUs (AMD EPYC, Intel Xeon).", "rev-vdW-DF2 single point on a slab, with a search for lower electronic states, 5 runs (90 to 95 atoms): 38 to 9,352 s each on 16 vCPUs (AMD EPYC, Intel Xeon).", "r²SCAN+rVV10 single point on a slab, with a search for lower electronic states, 2 runs (90 to 95 atoms): 334 to 389 s each on 16 vCPUs (Intel Xeon).", "optB88-vdW single point on a slab, with a search for lower electronic states, 2 runs (90 to 95 atoms): 889 to 1,681 s each on 16 vCPUs (AMD EPYC).", "RPBE single point on a slab, with a search for lower electronic states, 2 runs (90 to 95 atoms): 980 to 1,175 s each on 16 vCPUs (AMD EPYC, Intel Xeon).", "rev-vdW-DF2 force constants of an adsorbate by finite differences in the DFT code (95 atoms): 2,109 s on 16 vCPUs (Intel Xeon)."]}